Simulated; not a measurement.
{"formula": "NaErS2", "space_group": "R-3m", "property": "point defect", "of": {"defect": "Na on Er's site"}, "method": {"name": "HSE06 supercell at one k-point, with the atoms held where r²SCAN left them after a search in PBEsol, and corrected for its size", "program": "VASP 6.6.1, with our DFT code for the band gap and the permittivities, and pydefect 0.10.1 for the correction", "known_error": "This sort of defect wasn't checked systematically, but donors' levels deeper than 0.1 eV were 0.3 eV from measured ones on average, and anion vacancies' 0.5 eV; it binds localised holes less deeply than our study in r²SCAN, by up to 2 eV in the widest gaps."}, "notes": ["Charges from +2 to −2 were calculated, in a supercell of 48 atoms whose images lie 10.5 Å apart. There, at one mean-value k-point, away from Γ, VASP relaxed 14 defect structures with PBEsol, and then, with r²SCAN, the best at each charge that the defect held. A relaxation stops, often at its first step in the second functional, once it is predicted to gain under 4 meV more in the first or 8 meV in the second, and that gain is counted. One that runs out of steps may have up to 50 meV left. The size correction (after Kumagai and Oba) uses a static permittivity of 8.4 to 14.3 by axis.", "This Na has no valence electron left to give once the defect's charge is −2, so at 0 the further holes are on the host's atoms. Only the nearest neighbours are listed, so longer bonds may be left out.", "The remaining notes are on the crystal's structure and ground state.", "Er is calculated as trivalent, with its 4f electrons held in the core, so their moment and levels are left out. Its PAW file is pslibrary's, regenerated with an added f projector that was set by agreement with VASP.", "The gap in r²SCAN is usually too narrow, but the 4f levels that are left out, above all Pr's and Tb's, can really lie inside a wide gap, and make the real one narrower still."], "caution": "Some of these results are doubtful; see the notes after them.", "structure": {"cell": {"a": 3.931, "c": 19.821}, "sites": [["Na", "3a", 0, 0, 0], ["Er", "3b", 0, 0, 0.5], ["S", "6c", 0, 0, 0.2421]], "relaxed_in": "r²SCAN", "starting_structure": "a measured one from the Crystallography Open Database"}, "values": {"host_band_gap_eV": 3.25, "stable_charges": null, "transition_levels": [{"charges": "0/-2", "above_valence_band_eV": null, "below_conduction_band_eV": null}]}, "ground_state": {"method": "r²SCAN", "program": "our DFT code", "energy_above_hull_meV_per_atom": 0, "magnetic_order_without_4f_moments": "none"}, "notes_on_the_results": {"notes": ["VASP then ran HSE06 on four of the defect's structures and on the perfect cell, with the atoms held. Those are the states that were stable in r²SCAN or might become so, and the hybrid hasn't tested any other charge. The valence-band top is the perfect cell's highest level, moved by r²SCAN's step from its k-point to the true top, and the gap of 3.3 eV is HSE06's by our DFT code. The 4f electrons of Er are held in the core, so any band edge, level or trapping that they would bring is left out.", "As the Fermi level rises through the gap, the defect's charge seems to go from 0 to −2. (0/−2) isn't settled: at a charge of −1, the study in r²SCAN, with self-interaction taken out, traps its hole, and the hybrid binds it less than that study does, and by under 0.6 eV if at all, on a structure from that study. Whatever that state's energy, the charges 0 and −2 cross 0.72 eV above the valence-band top and 2.54 eV below the conduction-band bottom. The charge of 0 may not be stable at all, since the state at a charge of −1 may lie lower. No positive state was found to be stable in the gap.", "Counting from the valence-band top, the study from r²SCAN's energies, in the same gap, has (0/−1) unsettled at 0.33 eV; (−1/−2) at 0.85 eV. That study's energy at a charge of −1 isn't plain r²SCAN's, whose self-interaction tends to spread a carrier. The trapped hole's energy is taken from its orbital, as calculated in the same structure without that carrier.", "At a charge of −2, it has 6 S at 2.85 to 2.87 Å, where Er had 6 S at 2.72 Å. At a charge of 0, it has 6 S at 2.62 to 2.94 Å, where Er had 6 S at 2.72 Å, and lies 0.5 Å off the site, and 2 S atoms have moved 0.8 Å towards the defect's site, and two S have formed a bond of 2.17 Å.", "With self-interaction taken out, the study in r²SCAN traps a hole 0.85 eV from the valence-band top, at a charge of −1. Methods can differ by half an eV or more on such a carrier, even on one structure.", "These further numbers aren't settled. A state at a charge of −1 isn't counted, since a carrier is bound less than in r²SCAN with its self-interaction taken out. If it is counted, then by HSE06's own states, at 0, −1 and −2, the metastable (−1/−2) lies 0.49 eV above the valence-band top. The energy of so spread a hole depends on the cell. At its one k-point, the perfect crystal's highest filled level lies 0.11 eV below the valence-band top, and the hole gains up to 0.12 eV by exchange with itself.", "HSE06 often makes so wide a gap too narrow, by a few tenths of an eV or, in the widest, by over 2 eV, so levels may lie further from one edge or both than is given, and one just inside the true gap may be missed.", "The remaining notes are on the crystal's structure and ground state.", "Learned potentials relaxed some other structures of this formula and put them higher, and DFT didn't calculate them, so one may still be lower."]}, "run_times": {"this_property": ["Our DFT code, r²SCAN single point (4 atoms, 108 k-points): 6 s on 4 vCPUs (Intel Xeon).", "Our DFT code, HSE06 single point with band energies (4 atoms, 108 k-points, bands at 1 k-point): 15 s on 16 vCPUs (Intel Xeon).", "Our DFT code, r²SCAN single point with band energies (4 atoms, 256 k-points, bands at 4 k-points): 7 s on 4 vCPUs (Intel Xeon).", "Our DFT code, r²SCAN DFPT Γ-point phonons, permittivity and Born charges with their ground state (4 atoms, 108 k-points, 256-point k-mesh for the field's response in a reduced basis, 400-point k-mesh for the sum of the electric susceptibility): 86 s on 4 vCPUs (AMD EPYC).", "pydefect, finite-size charge corrections, 23 runs: 2 to 4 s each on 4 vCPUs (AMD EPYC), summing to 58 s.", "Its runs, timed or not, include those on the perfect crystal, and the semilocal search for the defect's structures."]}}